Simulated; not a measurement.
{"formula": "PdAgAl2", "space_group": "Fm-3m", "property": "Bader charges", "method": {"name": "r²SCAN, with Bader's analysis of the density", "program": "our DFT code", "known_error": "In our tests on over 100 crystals, our DFT code's and VASP's mean charges of an element differed by 0.01 e in the median, and by about 0.3 e at most, in perchlorates, where our DFT code's match a calculation with all the electrons."}, "notes": ["A Bader charge is not an oxidation state: in a salt it's usually smaller, and in an alloy it also counts how the atoms share the space.", "Our own script averages the atoms' charges, and gives any maximum of the density on a bond between two like atoms of a non-metal or metalloid to those atoms.", "Electrons between the atoms, as in an electride, count as an atom's unless the density has a maximum there."], "structure": {"cell": {"a": 6.215}, "sites": [["Pd", "4a", 0, 0, 0], ["Ag", "4b", 0.5, 0.5, 0.5], ["Al", "8c", 0.25, 0.25, 0.25]], "relaxed_in": "r²SCAN", "starting_structure": "a calculated one from the Alexandria database"}, "values": {"mean_charges_e": {"Pd": -1.94, "Ag": -1.17, "Al": 1.56}, "mean_basin_volumes_Å3": {"Pd": 23.3, "Ag": 20.5, "Al": 8.1}}, "ground_state": {"method": "r²SCAN", "program": "our DFT code", "energy_above_hull_meV_per_atom": 79, "magnetic_order": "none"}, "run_times": {"this_property": ["Our DFT code, r²SCAN single point with Bader charges (4 atoms, 15×15×15 k-mesh): 13 s on 4 vCPUs (Intel Xeon)."]}}